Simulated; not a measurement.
{"formula": "CaHf3N4", "space_group": "P6_3/mmc", "property": "plasma frequency and Fermi velocity", "method": {"name": "r²SCAN", "program": "The DFT code and BoltzTraP2 26.3.1", "known_error": "In our tests on 28 metals, its plasma frequencies missed the measured ones by 13% in the median and were mostly too high, most of all in the magnets Fe and FeSn, at 1.7 and 2.6 times the measured."}, "notes": ["The sums over the Fermi surface are at 300 K, without spin–orbit coupling. The plasma frequency is Drude's, unscreened. All electrons are taken to have one mean free path λ, which isn't calculated. Correlations that make electrons heavier are left out."], "caution": "Some of these results are doubtful; see the notes after them.", "values": {"plasma_frequency_eV": 4.63, "rms_fermi_velocity_1e5_m_per_s": 7.0, "resistivity_times_mean_free_path_1e-16_ohm_m2": 16.8, "lowest_plasma_frequency_eV": 3.79, "highest_plasma_frequency_eV": 4.99, "resistivity_times_mean_free_path_along_best_axis_1e-16_ohm_m2": 14.4, "resistivity_times_mean_free_path_along_worst_axis_1e-16_ohm_m2": 25.2}, "structure": {"cell": {"a": 3.228, "c": 21.707}, "sites": [["Ca", "2c", "1/3", "2/3", 0.25], ["Hf", "2a", 0, 0, 0], ["Hf", "4f", "1/3", "2/3", 0.6215], ["N", "4e", 0, 0, 0.175], ["N", "4f", "1/3", "2/3", 0.0603]], "relaxed_in": "r²SCAN", "starting_structure": "a calculated one from the Alexandria database"}, "ground_state": {"method": "r²SCAN", "program": "dft", "energy_above_hull_meV_per_atom": 25, "magnetic_order": "none"}, "notes_on_the_results": {"notes": ["The plasma frequency is 4.99 eV in the ab plane and 3.79 along c, with a root mean square of 4.63. On their own k-mesh, these sums have 0.20 states per eV and atom at the Fermi level.", "The resistivity times λ is 14.4 × 10⁻¹⁶ Ω m² in the ab plane and 25.2 along c, with a harmonic mean of 16.8.", "These figures aren't quite converged: between the two densest k-meshes that were used, the lowest, the middle and the highest plasma frequency differ by 0.36, 0.07 and 0.07 eV, and their root mean square by 1%.", "A check of the slopes at some points suggests that the interpolation makes the plasma frequency about 4% too low."]}, "run_times": {"this_property": ["r²SCAN single point with band energies, 21 runs (16 atoms, 288 k-points): from 12 s (bands at 48 k-points) to 71 s (bands at 1,467 k-points) on 16 vCPUs (AMD EPYC), summing to 15 min.", "BoltzTraP2, band interpolation and Boltzmann transport, 5 runs (16 atoms, 6 bands): from 9 s (48 irreducible k-points) to 34 s (1,450 irreducible k-points) on 4 vCPUs (AMD EPYC), summing to 76 s.", "BoltzTraP2, band interpolation and Boltzmann transport, 2 runs (16 atoms, 6 bands): 1.7 min (4,018 irreducible k-points) and 12 min (10,269 irreducible k-points) on 32 vCPUs (AMD EPYC).", "Together these used 12 vCPU-hours."]}}